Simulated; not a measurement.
{"formula": "CrGeTe3", "space_group": "R-3", "property": "infrared spectrum", "method": {"name": "r²SCAN+rVV10, from the harmonic vibrations at Γ and the Born charges, with those charges from Berry phases, and with the electronic permittivity in PBEsol+U (U = 2.8 eV on Cr)", "program": "dft", "known_error": "In our tests of r²SCAN on 200 measured infrared and Raman lines of 41 crystals, half of the frequencies were within 1.6% and nine in ten within 7%, soft ones worst, but no intensity was compared with a measurement; none of those tests was on a magnet."}, "notes": ["By symmetry, the optical modes are 5Ag + 5Eg, seen in Raman spectra alone; and 4Au + 4Eu, seen in infrared spectra alone.", "Only a few kinds of bond are examined in naming a mode's motion, so it may also stretch others.", "The lines are at their harmonic, transverse frequencies. Stability away from Γ wasn't calculated. Intensities are areas, averaged over directions and for a mole of the formula as it's written. A relative one has the largest as 100, and is null where symmetry forbids the line. Brackets give the direction of the field that is absorbed. Only the main shares of the kinetic energy are given.", "The values leave out spin–orbit coupling.", "The remaining notes are on the crystal's structure and ground state.", "Without a U, the gap in r²SCAN+rVV10 of a compound with moments on an open d shell can be several times too narrow.", "With spin–orbit coupling a gap in r²SCAN+rVV10 is usually too narrow, so it needn't be nearer the real one than the gap without.", "r²SCAN+rVV10 can choose the wrong magnetic order, or give one to a crystal that really has none."], "values": {"infrared_active_lines": 8, "strongest_line_cm-1": null}, "structure": {"cell": {"a": 6.875, "c": 20.768}, "sites": [["Cr", "6c", 0, 0, 0.1658], ["Ge", "6c", 0, 0, 0.4427], ["Te", "18f", -0.0029, 0.3671, 0.583]], "relaxed_in": "r²SCAN+rVV10", "starting_structure": "a measured one from the Crystallography Open Database"}, "measured": ["The measured highest Raman-active phonon that isn't an LO mode is 297 cm⁻¹, at 8 K, by Raman spectroscopy, on a single crystal (Tian et al., arXiv:1410.1898, 2014).", "A measured frequency includes anharmonicity, which a harmonic one leaves out, and a mode that the measurement doesn't see can lie higher."], "ground_state": {"method": "r²SCAN+rVV10", "program": "dft", "energy_above_hull_meV_per_atom": 0, "magnetic_order": "ferromagnetic"}, "notes_on_the_results": {"notes": ["HSE06 gave no electronic permittivity. The response to a field didn't converge with the k-points of our usual mesh, and no finer one was run. So PBEsol stood in for HSE06, with a U of 2.8 eV on Cr. In our tests PBEsol+U's value was 8 to 34% above HSE06's in seven magnets, and 81% in one with a narrow gap, so it doesn't compare well with another crystal's in HSE06. The response to a field didn't converge with the k-points of our usual mesh, and a run on a finer one gave no result. The DFT code puts the error of ε∞ at 2.3. So the spectrum's numbers are only as calculated, and none but the number of lines counts as a value.", "The Born charges, as means over directions and each element's atoms, are 1.00 for Cr, 1.42 for Ge and −0.81 for Te. A line's dipole needn't follow from the mean Born charges, since their principal values run from 0.32 to 1.34 for Cr, from 0.25 to 2.01 for Ge and from −1.36 to −0.06 for Te."]}, "run_times": {"this_property": ["r²SCAN+rVV10 finite-difference Γ-point phonons with their ground state (10 atoms, 98 k-points, spin-polarised): 7.8 min on 16 vCPUs (AMD EPYC).", "r²SCAN+rVV10 single point with Berry-phase polarisation, 11 runs (10 atoms, 6×6×6 k-mesh, spin-polarised): 64 s to 3.4 min each on 16 vCPUs, summing to 29 min.", "HSE06 single point (10 atoms, 32 k-points, spin-polarised): 35 s on 16 vCPUs (AMD EPYC).", "HSE06 DFPT permittivity and Born charges with their ground state (10 atoms, 32 k-points, spin-polarised): 28 min on 32 vCPUs (AMD EPYC).", "PBEsol+U single point, 9 runs (10 atoms, spin-polarised): from 6 s (25 k-points, light settings) to 38 s (50 k-points) on 4 vCPUs (AMD EPYC), summing to 3.0 min.", "PBEsol+U search for the lowest filling of the orbitals, 2 runs (10 atoms, 16 k-points, spin-polarised, light settings): 5 to 95 s each on 4 vCPUs (AMD EPYC).", "PBEsol+U single point with band energies, 4 runs (10 atoms, 196 k-points, spin-polarised): from 8 s (bands at 15 k-points) to 21 s (bands at 93 k-points) on 16 vCPUs (AMD EPYC), summing to 51 s.", "PBEsol+U DFPT permittivity and Born charges with their ground state, 2 runs (10 atoms, spin-polarised): 8.6 min (196 k-points, 840-point k-mesh for the field's response in a reduced basis) and 36 min (648 k-points) on 32 vCPUs (Intel Xeon).", "Together these used 49 vCPU-hours."]}}